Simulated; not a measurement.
{"formula": "Cd4TeSe3", "space_group": "P-43m", "property": "point defect", "of": {"defect": "In on Cd's site"}, "method": {"name": "r²SCAN+rVV10 supercell at one k-point, searched from several starting structures in PBEsol, corrected for its size, and set against HSE06's band edges, with the energies of the states that are stable or nearly so from a larger supercell of 96 atoms", "program": "VASP 6.6.1, with our DFT code for the band edges and the permittivity, and pydefect 0.10.1 for the correction", "known_error": "Twenty donors' levels were 0.15 eV from measured ones on average, but the seven deeper than 0.1 eV were 0.4 off and the worst 1.4; formation energies were 0.5 eV off for Schottky and Frenkel pairs, nearly all in halides, and a like calculation of neutral oxygen vacancies was 0.8 eV off; those tests had no larger supercell."}, "notes": ["Charges from +1 to −1 were calculated, in a supercell of 48 atoms whose images lie 10.7 Å apart. There, at one mean-value k-point, away from Γ, VASP relaxed ten defect structures with PBEsol, and then, with r²SCAN+rVV10, the best at each charge that the defect held. A relaxation stops, often at its first step in the second functional, once it is predicted to gain under 4 meV more in the first or 8 meV in the second, and that gain is counted. One that runs out of steps may have up to 50 meV left. The size correction (after Kumagai and Oba) uses a static permittivity of 10.2.", "A DX centre isn't ruled out, since the search has missed that deep state of charge −1 in other such donors. Only the nearest neighbours are listed, so longer bonds may be left out.", "The remaining notes are on the crystal's structure and ground state.", "Without spin–orbit coupling, a narrow gap in r²SCAN+rVV10 of a compound of Sb, Te, Hg or Tl can be too wide as well as too narrow.", "With spin–orbit coupling a gap in r²SCAN+rVV10 is usually too narrow, so it needn't be nearer the real one than the gap without."], "caution": "Some of these results are doubtful; see the notes after them.", "structure": {"cell": {"a": 6.206}, "sites": [["Cd", "4e", 0.2589, 0.2589, 0.2589], ["Te", "1a", 0, 0, 0], ["Se", "3c", 0, 0.5, 0.5]], "relaxed_in": "r²SCAN+rVV10", "starting_structure": "an ordered model of a disordered alloy, made by putting other elements into a structure from the Materials Project or the Crystallography Open Database and relaxing it with the learned potential PET-OMat"}, "values": {"host_band_gap_eV": 1.4, "stable_charges": [1, 0], "further_charges_may_be_stable": true, "transition_levels": [{"charges": "+1/0", "above_valence_band_eV": 1.39, "below_conduction_band_eV": 0.01, "kind": "shallow donor"}], "formation_energy_with_fermi_level_at_valence_band_top_eV": {"+1": -1.08, "0": 0.31}, "formation_energy_with_fermi_level_in_mid_gap_eV": -0.38, "growth_for_these_energies": {"favours_the_defect": "most", "chemical_potentials_from_elements_at_0_K_eV": {"In": 0.0, "Cd": -0.14}, "in_equilibrium_with": ["the phases into which the crystal would decompose, in its place", "solid CdTe from the Materials Project", "solid InSe from the Materials Project"]}}, "ground_state": {"method": "r²SCAN+rVV10", "program": "our DFT code", "energy_above_hull_meV_per_atom": 11, "magnetic_order": "none"}, "notes_on_the_results": {"notes": ["Aligned by the mean electrostatic potential, HSE06's valence-band top lies 0.25 eV below r²SCAN+rVV10's, and its conduction-band bottom 0.23 eV above r²SCAN+rVV10's, whose gap is 0.92 eV with the supercell's settings. These values leave out spin–orbit coupling, which narrows the ground state's gap by 0.16 eV. Unless it is said below, a deep level stays put while those edges move, so its depth changes by that edge's shift.", "With r²SCAN+rVV10, VASP also relaxed the states that are stable or nearly so in a larger supercell, of 96 atoms whose images lie 15.2 Å apart, and corrected them likewise. That changed their energies by 0.00 eV at +1. The results include those changes, while the structures and any other state's energy are the first cell's. Counting from the valence-band top, the first cell alone gave (+1/0) shallow, about 0.014 eV from the conduction-band bottom by a hydrogen-like model.", "The level (+1/0) is shallow: no deeper state of its electron was found by a search that began in PBEsol, and a hydrogen-like model with a calculated band mass of 0.11 free-electron masses binds it by roughly 0.014 eV.", "At a charge of +1, it has 3 Se at 2.61 Å and 1 Te at 2.75 Å, where Cd had 3 Se at 2.66 Å and 1 Te at 2.78 Å.", "These energies put the crystal 11 meV per atom above its competing phases of other formulas, which is within the functional's error, so it is taken as level with them, which narrows the chemical potentials' range or fixes them.", "With the Fermi level at the valence-band top, the formation energy is 2.73 eV at a charge of −1. By these runs that charge is never stable, and in a larger cell the defect may not keep it.", "With the Fermi level less than 1.08 eV above the valence-band top its energy is below zero, so it would form until it had pushed the Fermi level back.", "Another form of this crystal is 3 meV per atom lower, so this one may be unstable to a distortion that this supercell can't hold."]}, "run_times": {"this_property": ["Our DFT code, r²SCAN single point, 2 runs (8 atoms): 8 s (54 k-points) and 12 s (256 k-points) on 4 vCPUs (AMD EPYC).", "Our DFT code, r²SCAN single point with band energies, 3 runs (8 atoms, 5×5×5 k-mesh): from 9 s (bands at 2 k-points) to 17 s (bands at 36 k-points) on 4 vCPUs (AMD EPYC), summing to 36 s.", "Our DFT code, HSE06 single point with band energies (8 atoms, 54 k-points, bands at 1 k-point): 26 s on 16 vCPUs (AMD EPYC).", "Our DFT code, r²SCAN DFPT Γ-point phonons, permittivity and Born charges with their ground state (8 atoms, 5×5×5 k-mesh, 7×7×7 k-mesh for the density and further k-points of its own for the field's response): 76 s on 16 vCPUs (AMD EPYC).", "pydefect, finite-size charge corrections, 16 runs: 2 to 3 s each on 4 vCPUs, summing to 36 s.", "Its runs, timed or not, include those on the perfect crystal, and any on an element, but not those behind its hull of competing phases."]}}